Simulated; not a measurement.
{"formula": "Cs4BeH6", "space_group": "Cm", "property": "refractive index and optical absorption", "method": {"name": "r²SCAN+rVV10 by independent particles, moved to HSE06's gap, without excitons, local fields, phonons or spin–orbit coupling", "program": "dft", "known_error": "In our tests on 54 crystals with direct gaps over 1.2 eV, it missed the refractive index measured below the gap by 3% on average, while Abbe numbers were about a quarter too high, and absorption near the edge was often only half the measured."}, "notes": ["The onsets share the error of HSE06's gap. In our tests on 150 semiconductors to which it gave 1 to 4 eV, HSE06 missed the measured gap by 0.3 eV on average, and was up to about 1 eV too narrow in ionic ones.", "Coordinates of k are in the reciprocal axes of the conventional cell.", "The remaining notes are on the crystal's structure and ground state.", "The gap in r²SCAN+rVV10 is typically 20 to 30% too narrow, by our tests."], "structure": {"cell": {"a": 11.535, "b": 5.872, "c": 8.925, "beta": 117.92}, "sites": [["Cs", "2a", 0, 0, 0], ["Cs", "2a", 0.2098, 0, 0.739], ["Cs", "2a", 0.4409, 0, 0.5093], ["Cs", "2a", 0.7587, 0, 0.1884], ["Be", "2a", 0.7518, 0, 0.5462], ["H", "2a", 0.2904, 0, 0.1134], ["H", "2a", 0.51, 0, 0.8829], ["H", "2a", 0.7393, 0, 0.7012], ["H", "2a", 0.8911, 0, 0.5847], ["H", "4b", 0.1871, 0.2969, 0.4454]], "relaxed_in": "r²SCAN+rVV10", "starting_structure": "a calculated one from the Alexandria database"}, "values": {"refractive_index_at_long_wavelengths": 1.7, "electronic_permittivity": 2.9, "refractive_index_at_589_nm": 1.75, "refractive_index_at_589_nm_by_polarisation": {"at 9° from c": 1.74, "along b": 1.75, "nearly perpendicular to the bc plane": 1.75}, "birefringence_at_long_wavelengths": 0.014, "birefringence_at_589_nm": 0.019, "abbe_number": 20, "onset_of_direct_absorption_at_1_per_μm_eV": 4.05, "onset_above_band_gap_eV": 0.05, "onset_of_direct_absorption_at_10_per_μm_eV": 4.23, "direct_absorption_at_589_nm_per_μm": 0, "efficiency_of_an_ideal_solar_cell_0.5_μm_thick_by_direct_absorption_percent": 0.0}, "ground_state": {"method": "r²SCAN+rVV10", "program": "dft", "energy_above_hull_meV_per_atom": 60, "magnetic_order": "none"}, "notes_on_the_results": {"notes": ["Every transition is moved up by 0.64 eV, which makes the least direct gap 4.05 eV, as in HSE06. The band gap in HSE06 is 4.00 eV, and without phonons nothing is absorbed between the two.", "The transition across r²SCAN+rVV10's least direct gap, at the zone-boundary point k = (0.5, 0.5, −0.5), is weak: its Kane energy 2|p|²/m is 0.53 eV, as a mean over polarisations. The first transition at that point whose mean Kane energy is 1 eV or more lies 2.53 eV higher.", "Some polarisation reaches 1 per μm at 4.05 eV, and at 4.16 eV all of them do, a spread of 0.10 eV. The first polarisation lies along b and the last at 28° from a, 90° apart.", "Up to 11 eV, the mean ε₂, smoothed by 0.1 eV, has peaks of 2.5 at 6.5 eV and 2.5 at 7.3 eV.", "The remaining notes are on the crystal's structure and ground state.", "The crystal's relaxation began in space group Cc with 22 atoms in the primitive cell, and ended within 0.03 Å of the higher symmetry of space group Cm."]}, "run_times": {"this_property": ["HSE06 single point with band energies (11 atoms, 30 k-points, bands at 5 k-points): 12 s on 16 vCPUs (Intel Xeon).", "r²SCAN+rVV10 single point with independent-particle optics (11 atoms, 60 k-points, 72 bands, k·p interpolation between the k-points): 71 s on 4 vCPUs (Intel Xeon).", "r²SCAN+rVV10 single point with independent-particle optics (11 atoms, 60 k-points, 1 k-point for the optics, 23 empty bands): 76 s on 4 vCPUs (Intel Xeon).", "Together these used 13 vCPU-minutes."]}}